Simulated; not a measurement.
{"property": "binding energies and charge levels of a defect pair", "host": "β-Si₃N₄", "formula": "Si3N4", "space_group": "P6_3/m", "defect": "Ti on a site of Si next to an interstitial H", "symbol": "Ti_Si–H_i", "method": "The defects' values and the gaps are calculated by DFT, and not measured. The main ones are the hybrid HSE06's, with PBE0's and r²SCAN's beside them where those were obtained. The program is the DFT code, a plane-wave PAW code, at 420 eV, with one mean-value k-point in each supercell. In every functional the cell is held at r²SCAN's lattice, and the host's sites and the distances between them are r²SCAN's. At each charge r²SCAN relaxed many starts in the small cell (sites, bonds made or broken, spins and random moves), and the best of those in the main cell. HSE06 then relaxed the best few at the charges that might be stable, with further starts where a carrier might settle on one atom. PBE0, whose gap is wider, relaxed HSE06's lowest states again. Charged cells have Kumagai and Oba's correction (Phys. Rev. B 89, 195205), by our own code, with the static permittivity. Band edges are the perfect crystal's in the same functional, a hybrid's from a coarse mesh plus r²SCAN's change to a fine one, and they aren't shifted to the measured gap. As a check of the size, r²SCAN's lowest structures were relaxed again in the large cell. There is no spin–orbit coupling, dispersion term or vibrational energy. Each run's spin is collinear and fixed. Open shells with no net spin were tried only on dangling bonds in a covalent crystal, or where some moments had turned over by themselves. Holes on separate anions were mostly tried only with parallel spins, so their net spin is undecided.", "known_error": "Against 60 measured levels of pairs, most of them in Si and none a deep one in an oxide, this method's HSE06 missed by 0.09 eV on average and by at most 0.42, so close levels or spins may be in the wrong order, and 14 of the 60 came out metastable or at or beyond a band's edge. Against 18 measured binding energies HSE06 missed by 0.21 eV on average and by at most 0.74, nearly always binding too strongly. Other functionals' values weren't checked against measurements. Levels in wide-gap oxides and nitrides are probably less sure, since they move with the share of exact exchange. The large cell moved about 95% of r²SCAN's levels and bindings by 0.09 eV or less, though it tends to move a layered host's further. Searching 61 defects again, with three times the random moves, found a lower state in HSE06 for 5 of them, by 0.2 to 0.5 eV, and at 7 of 183 stable charges.", "definitions": "The two parts are nearest neighbours of their kinds of site, and an interstitial lies beside its partner or on an atom beside it. A binding energy is the separate parts' energy less the pair's, so it's positive where they attract. At a fixed charge the parts share it in the cheapest way that their counted states allow, which may leave a hole (h⁺) or an electron (e⁻) to the crystal. At a given Fermi level each has its own stable charge, and electrons come and go at that level. A neutral defect is the lowest of its neutral state and its charged ones with their carriers given to the crystal, at the band's edge or self-trapped. Each charge has the lowest sites, shape and spin that were found for it, so a level may join states on unlike sites. Levels are thermodynamic. Stable charges, structures and unlabelled values are HSE06's. A level at or just beyond an edge is of a localised state, and may lie inside the real gap, above all where HSE06's is too narrow. Another functional's values are for the same charges, from its own valence band, and may lie outside its own gap. They're left out where no such state was obtained in it, or its lowest isn't counted. A state isn't counted if a carrier has over 30% of its weight spread on the far half of the atoms, so shallow, hydrogen-like levels are missing, and such a donor or acceptor shows as charged across the gap. Nor is one in which the host breaks down at an extreme charge, by joining its anions with more holes than the parts bring or by further atoms leaving their sites, though most that have a milder charge's shape do count, as do most pairs with v_O at +2. Such states weren't searched in full. A state's energy is its cell's less the perfect cell's, with its electrons exchanged at the valence band's top and no reservoir for its atoms. Its nearest atoms are in Å from its middle. An atom's moment is the spin in its share of the cell, which can be a neighbour's dangling bond's. A small v is a vacancy.", "notes_with_values_in_HSE06_unless_they_name_another_method": ["Some of these results are doubtful; see the notes after them."], "band_gap_eV": {"HSE06": 5.78, "PBE0": 6.54, "r2SCAN": 4.99}, "binding_energies": {"at_fixed_charge": [{"reaction": "Ti_Si(0) + H_i(+1) → Ti_Si–H_i(+1)", "binding_eV": {"HSE06": 0.07, "PBE0": 0.06, "r2SCAN": 0.08, "r2SCAN_in_the_large_cell": 0.09}}, {"reaction": "Ti_Si(-1) + H_i(+1) → Ti_Si–H_i(0)", "binding_eV": {"HSE06": 0.9, "PBE0": 0.9, "r2SCAN": 0.9, "r2SCAN_in_the_large_cell": 0.92}}, {"reaction": "Ti_Si(0) + H_i(-1) → Ti_Si–H_i(-1)", "binding_eV": {"HSE06": 0.96, "PBE0": 0.96, "r2SCAN": 0.96, "r2SCAN_in_the_large_cell": 0.95}}, {"reaction": "Ti_Si(-1) + H_i(-1) → Ti_Si–H_i(-2)", "binding_eV": {"HSE06": -0.02, "PBE0": -0.02, "r2SCAN": -0.01, "r2SCAN_in_the_large_cell": -0.01}}, {"reaction": "Ti_Si(-2) + H_i(-1) → Ti_Si–H_i(-3)", "binding_eV": {"HSE06": -0.28, "PBE0": -0.27, "r2SCAN": -0.04, "r2SCAN_in_the_large_cell": 0.01}}], "by_fermi_level_in_HSE06": [{"fermi_level": "the valence band's top", "reaction": "Ti_Si(0) + H_i(+1) → Ti_Si–H_i(+1)", "binding_eV": {"HSE06": 0.07}}, {"fermi_level": "mid-gap", "reaction": "Ti_Si(0) + H_i(+1) + e⁻ → Ti_Si–H_i(0)", "binding_eV": {"HSE06": 0.19}}, {"fermi_level": "the conduction band's bottom", "reaction": "Ti_Si(-2) + H_i(-1) → Ti_Si–H_i(-3)", "binding_eV": {"HSE06": -0.28}}], "between_neutral_defects_in_HSE06": {"binding_eV": {"HSE06": 1.26}, "with_their_carriers_in_the_crystal": []}}, "stable_charges_in_HSE06": [1, 0, -1, -2, -3], "charge_transition_levels": [{"transition": "(+1/0)", "above_valence_band_eV": {"HSE06": 2.76, "PBE0": 3.14, "r2SCAN": 2.39, "r2SCAN_in_the_large_cell": 2.42}, "below_conduction_band_in_HSE06_eV": 3.01}, {"transition": "(0/-1)", "above_valence_band_eV": {"HSE06": 3.0, "PBE0": 3.39, "r2SCAN": 2.08, "r2SCAN_in_the_large_cell": 2.09}, "below_conduction_band_in_HSE06_eV": 2.78}, {"transition": "(-1/-2)", "above_valence_band_eV": {"HSE06": 4.59, "PBE0": 4.96, "r2SCAN": 4.19, "r2SCAN_in_the_large_cell": 4.21}, "below_conduction_band_in_HSE06_eV": 1.19}, {"transition": "(-2/-3)", "above_valence_band_eV": {"HSE06": 5.65, "PBE0": 6.04, "r2SCAN": 4.78, "r2SCAN_in_the_large_cell": 4.75}, "below_conduction_band_in_HSE06_eV": 0.13}], "parts_alone": {"Ti_Si": {"stable_charges_in_HSE06": [0, -1, -2], "charge_transition_levels": [{"transition": "(0/-1)", "above_valence_band_eV": {"HSE06": 3.6, "PBE0": 3.98, "r2SCAN": 3.22, "r2SCAN_in_the_large_cell": 3.24}, "below_conduction_band_in_HSE06_eV": 2.18}, {"transition": "(-1/-2)", "above_valence_band_eV": {"HSE06": 5.4, "PBE0": 5.79, "r2SCAN": 4.75, "r2SCAN_in_the_large_cell": 4.78}, "below_conduction_band_in_HSE06_eV": 0.38}]}, "H_i": {"stable_charges_in_HSE06": [1, -1], "charge_transition_levels": [{"transition": "(+1/-1)", "above_valence_band_eV": {"HSE06": 3.33, "PBE0": 3.71, "r2SCAN": 2.68, "r2SCAN_in_the_large_cell": 2.68}, "below_conduction_band_in_HSE06_eV": 2.45}], "levels_of_metastable_charges_between": [{"transition": "(+1/0)", "above_valence_band_eV": {"HSE06": 3.96, "r2SCAN": 3.14}, "below_conduction_band_in_HSE06_eV": 1.82}, {"transition": "(0/-1)", "above_valence_band_eV": {"HSE06": 2.7, "r2SCAN": 2.21}, "below_conduction_band_in_HSE06_eV": 3.08}]}}, "states": [{"method": "HSE06", "charge": 1, "stable_for_fermi_levels_eV": [0.0, 2.76], "net_spin_μB": 0, "structure": "One Ti lies on a 4-fold site of Si, with 4 N at 1.84 to 2.00 Å and 1 H at 2.27 Å. One H lies between the sites, with 1 N at 1.06 Å. Those two atoms are 2.27 Å apart.", "energy_eV": {"HSE06": -1879.99}, "of_which_Kumagai_Oba_correction_eV": 0.289, "nearest_atoms": ["Ti -0.73 0.60 -0.62", "H 0.73 -0.60 0.62", "N 0.81 -0.66 -0.44", "N 0.70 -0.56 2.27", "N -0.72 1.53 -2.20", "N -2.16 -0.57 -0.59", "N -0.71 1.50 1.00", "Si 0.52 -2.41 -0.59", "Si 2.40 0.14 -0.59"], "next_state_found": {"method": "HSE06", "higher_by_eV": {"HSE06": 0.06}, "net_spin_μB": 0, "structure": "One Ti lies on a 4-fold site of Si, with 4 N at 1.85 to 1.91 Å. One H lies between the sites, with 1 N at 1.07 Å. Those two atoms are 2.50 Å apart."}}, {"method": "HSE06", "charge": 0, "stable_for_fermi_levels_eV": [2.76, 3.0], "net_spin_μB": 1, "structure": "One Ti lies 0.41 Å from a 4-fold site of Si, with 5 N at 1.91 to 2.54 Å and 1 H at 2.32 Å. One H lies between the sites, with 1 N at 1.03 Å. Those two atoms are 2.32 Å apart. Its largest moments, in μB, are 0.85 on Ti.", "energy_eV": {"HSE06": -1877.226}, "of_which_Kumagai_Oba_correction_eV": 0, "nearest_atoms": ["Ti 1.15 0.09 0.00", "H -1.15 -0.09 0.00", "N -0.73 -1.02 0.00", "N 0.80 0.91 -1.69", "N 0.80 0.91 1.69", "N 2.41 -1.35 0.00", "Si -1.41 -1.68 1.51", "Si -1.42 -1.68 -1.51"], "next_state_found": {"method": "HSE06", "higher_by_eV": {"HSE06": 0.02}, "net_spin_μB": 1, "structure": "One H lies between the sites, with 1 N at 1.05 Å. One Ti lies on a 4-fold site of Si, with 4 N at 1.89 to 2.05 Å and 1 H at 2.26 Å. Those two atoms are 2.26 Å apart. Its largest moments, in μB, are 0.85 on Ti."}}, {"method": "HSE06", "charge": -1, "stable_for_fermi_levels_eV": [3.0, 4.59], "net_spin_μB": 0, "structure": "One H lies between the sites, with 1 Ti at 1.73 Å, 2 Si at 1.79 to 1.80 Å and 3 N at 2.06 to 2.13 Å. One Ti lies on a 4-fold site of Si, with 1 H at 1.73 Å and 4 N at 1.90 to 1.98 Å. Those two atoms are 1.73 Å apart.", "energy_eV": {"HSE06": -1874.229}, "of_which_Kumagai_Oba_correction_eV": 0.134, "nearest_atoms": ["H 0.23 0.83 0.00", "Ti -0.23 -0.83 0.00", "Si -0.56 1.60 1.41", "Si -0.56 1.60 -1.42", "N 1.13 -2.16 0.00", "N -0.45 -0.06 -1.72", "N -0.46 -0.06 1.72", "N -1.79 -2.05 0.00", "N -1.47 2.12 0.00", "N 1.04 2.32 -1.47", "N 1.04 2.32 1.47", "N 2.43 0.29 0.00"], "next_state_found": {"method": "HSE06", "higher_by_eV": {"HSE06": 0.28}, "net_spin_μB": 0, "structure": "One H lies between the sites, with 1 Si at 1.64 Å and 1 Ti at 1.68 Å. One Ti lies on a 4-fold site of Si, with 1 H at 1.68 Å and 4 N at 1.88 to 1.98 Å. Those two atoms are 1.68 Å apart."}}, {"method": "HSE06", "charge": -2, "stable_for_fermi_levels_eV": [4.59, 5.65], "net_spin_μB": 1, "structure": "One H lies between the sites, with 2 Si at 1.75 Å and 1 Ti at 1.78 Å. One Ti lies 0.31 Å from a 4-fold site of Si, with 1 H at 1.78 Å and 4 N at 1.93 to 2.07 Å. Those two atoms are 1.78 Å apart. Its largest moments, in μB, are 0.83 on Ti.", "energy_eV": {"HSE06": -1869.644}, "of_which_Kumagai_Oba_correction_eV": 0.685, "nearest_atoms": ["H 0.19 0.87 0.00", "Ti -0.19 -0.87 0.00", "Si -0.60 1.57 1.39", "Si -0.60 1.57 -1.40", "N 1.15 -2.25 -0.01", "N -0.60 -0.05 -1.76", "N -0.61 -0.06 1.76", "N -1.83 -2.14 0.00", "N -1.50 2.15 0.00", "N 1.00 2.30 -1.48", "N 1.00 2.30 1.48", "N 2.38 0.25 0.00"], "next_state_found": {"method": "HSE06", "higher_by_eV": {"HSE06": 0.1}, "net_spin_μB": 1, "structure": "One H lies between the sites, with 2 Si at 1.76 Å and 1 Ti at 1.81 Å. One Ti lies on a 4-fold site of Si, with 1 H at 1.81 Å and 4 N at 1.93 to 2.05 Å. Those two atoms are 1.81 Å apart. Its largest moments, in μB, are 0.83 on Ti."}}, {"method": "HSE06", "charge": -3, "stable_for_fermi_levels_eV": [5.65, 5.78], "net_spin_μB": 0, "structure": "One H lies between the sites, with 1 Si at 1.73 Å and 1 Ti at 1.89 Å. One Ti lies 0.41 Å from a 4-fold site of Si, with 1 H at 1.89 Å, 4 N at 1.94 to 2.07 Å and 1 Si at 2.41 Å. Those two atoms are 1.89 Å apart.", "energy_eV": {"HSE06": -1863.995}, "of_which_Kumagai_Oba_correction_eV": 1.641, "nearest_atoms": ["H 0.79 0.39 -0.34", "Ti -0.79 -0.39 0.34", "Si 1.16 -1.24 -0.79", "N -0.20 -0.70 2.16", "N -0.49 -1.18 -1.42", "N -1.36 1.58 0.46", "N -2.79 -0.92 0.43", "N 2.45 -1.10 0.53"], "next_state_found": {"method": "HSE06", "higher_by_eV": {"HSE06": 0.13}, "net_spin_μB": 2, "structure": "One Ti lies 0.37 Å from a 4-fold site of Si, with 1 H at 1.97 Å, 4 N at 2.02 to 2.05 Å and 1 Si at 2.59 Å. One H lies between the sites, with 1 Si at 1.66 Å and 1 Ti at 1.97 Å. Those two atoms are 1.97 Å apart. Of the host's other atoms, these have drawn together: N–Si from 3.11 to 1.94 Å. Its largest moments, in μB, are 1.20 on Ti."}}, {"method": "HSE06", "charge": -4, "stable_for_fermi_levels_eV": null, "net_spin_μB": 1, "structure": "One H lies between the sites, with 1 Si at 1.69 Å and 1 Ti at 1.89 Å. One Ti lies 0.44 Å from a 4-fold site of Si, with 1 H at 1.89 Å, 4 N at 2.01 to 2.10 Å and 1 Si at 2.42 Å. Those two atoms are 1.89 Å apart. Of the host's other atoms, these have drawn together: Si–N from 3.11 to 1.88 Å. Its largest moments, in μB, are 0.57 on Ti.", "energy_eV": {"HSE06": -1857.975}, "of_which_Kumagai_Oba_correction_eV": 2.95}, {"method": "HSE06", "charge": -5, "stable_for_fermi_levels_eV": null, "net_spin_μB": 0, "structure": "One Ti lies 0.64 Å from a 4-fold site of Si, with 1 H at 1.86 Å, 4 N at 2.00 to 2.32 Å and 2 Si at 2.36 to 2.39 Å. One H lies between the sites, with 1 Si at 1.74 Å and 1 Ti at 1.86 Å. Those two atoms are 1.86 Å apart. Of the host's other atoms, these have drawn together: N–Si from 3.11 to 1.88 Å and Si–N from 3.11 to 1.98 Å.", "energy_eV": {"HSE06": -1850.965}, "of_which_Kumagai_Oba_correction_eV": 4.58}], "search": {"charges_tried": [-5, -4, -3, -2, -1, 0, 1, 2, 3], "r2SCAN_relaxations_in_the_small_cell": 506, "r2SCAN_relaxations_in_the_main_cell": 59, "HSE06_relaxations": 34}, "host_crystal": {"lattice": "relaxed in r²SCAN", "primitive_cell_Å": ["0.0000 0.0000 -2.9056", "3.8027 -6.5865 0.0000", "-7.6055 0.0000 0.0000"], "atoms_Å": ["Si -4.0126 -3.9121 -2.1792", "Si 0.2099 -2.6744 -0.7264", "Si 1.3817 -5.4311 -0.7264", "Si -5.1844 -1.1554 -2.1792", "Si -2.2112 -1.5190 -2.1792", "Si -1.5916 -5.0676 -0.7264", "N -3.8027 -2.1955 -2.1792", "N 0.0000 -4.3910 -0.7264", "N -2.4278 -4.6168 -2.1792", "N -1.3750 -1.9697 -0.7264", "N -4.8211 -4.4109 -0.7264", "N 1.0184 -2.1756 -2.1792", "N 1.4094 -6.3806 -2.1792", "N -5.2121 -0.2059 -0.7264"], "static_permittivity_in_r2SCAN_xx_yy_zz": [7.7, 7.7, 7.7], "supercells": {"small": {"atoms": 84, "nearest_image_Å": 9.6}, "main": {"atoms": 168, "nearest_image_Å": 13.2, "matrix": [[0, 2, 1], [0, 1, -1], [-4, -1, 0]], "k_point": [0.105, -0.188, -0.292]}, "large": {"atoms": 336, "nearest_image_Å": 16.3}}}, "notes_on_the_results": {"notes_with_values_in_HSE06_unless_they_name_another_method": ["Ti_Si–H_i(-3) has more electrons than such parts usually hold, near the conduction band, so some may be the host's own."]}, "run_times": ["search of many r²SCAN relaxations, four at a time, in the small cell, 12 runs (84 to 85 atoms): 504 to 1,746 s each on 16 vCPUs (AMD EPYC).", "r²SCAN relaxation, in the main cell, 60 runs: 39 to 259 s each on 8 vCPUs (AMD EPYC, Intel Xeon).", "HSE06 band edges, in the primitive cell (14 atoms): 13 s on 32 vCPUs (AMD EPYC).", "r²SCAN band edges, in the primitive cell, 2 runs (14 atoms): 4 to 16 s each on 32 vCPUs (AMD EPYC).", "HSE06 relaxation, in the main cell, 35 runs: 5 to 29 s each on one H100.", "r²SCAN relaxation, in the large cell: 35 s on 32 vCPUs (AMD EPYC).", "r²SCAN relaxation, in the large cell, 5 runs: 5 to 8 s each on one H100.", "PBE0 relaxation, in the main cell, 6 runs: 5 to 8 s each on one H100.", "PBE0 band edges, in the primitive cell (14 atoms): 11 s on 32 vCPUs (AMD EPYC)."]}